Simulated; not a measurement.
{"formula": "Ca4SbAsO", "space_group": "I4mm", "property": "Pockels effect", "method": {"name": "r²SCAN perturbation theory for χ⁽²⁾, the Raman tensors, the Born charges and the vibrations at Γ, in a clamped cell at 0 K and at low optical frequency", "program": "The DFT code, with our own scripts for combining those by Veithen, Gonze and Ghosez's formula", "known_error": "In our tests on ten bulk crystals with gaps over 1.5 eV in r²SCAN, a main entry was typically 16% from the measured one and 0.6 to 1.3 times it, but three or four times off against films of AlN and GaN, and other entries were rougher."}, "notes": ["r is in Voigt's notation, with x, y and z along a, b and c. Symmetry gives the entries that aren't listed, and all change sign in the inverted crystal.", "Each largest value is over all polarisations of the light and directions of the field. The field's sense, which isn't given, is the one that makes r positive, and its parts' signs follow that.", "A field E changes the refractive index n by −n³rE/2.", "The values leave out spin–orbit coupling.", "The remaining notes are on the crystal's structure and ground state.", "The gap in r²SCAN is typically 20 to 30% too narrow, by our tests.", "With spin–orbit coupling a gap in r²SCAN is usually too narrow, so it needn't be nearer the real one than the gap without."], "values": {"largest_r_pm_per_V": 1.55, "largest_n3r_pm_per_V": 31.0, "largest_n3r_over_the_permittivity_along_the_field_pm_per_V": 2.03, "of_the_largest_r": {"light_polarised": "at θ = 90° from z, at any φ", "field": "along c", "electrons_part_pm_per_V": 0.19, "ions_part_pm_per_V": 1.36, "clamped_permittivity_along_the_field": 15.3, "vibrations_that_give_most": [{"frequency_cm-1": 132, "part_pm_per_V": 0.78, "kinetic_energy": "48% on Ca, 29% on Sb and 16% on As"}, {"frequency_cm-1": 177, "part_pm_per_V": 0.58, "kinetic_energy": "61% on As and 38% on Ca"}]}, "r_pm_per_V": {"r13": 1.55, "r51": 0.33, "r33": -0.27}, "electrons_parts_pm_per_V": {"r13": 0.19, "r51": 0.21, "r33": -0.35}, "ions_parts_pm_per_V": {"r13": 1.36, "r51": 0.12, "r33": 0.08}, "refractive_indices_for_light_polarised": {"across c": 2.713, "along c": 2.639}}, "structure": {"cell": {"a": 4.594, "c": 16.121}, "sites": [["Ca", "2a", 0, 0, 0], ["Ca", "2a", 0, 0, 0.3458], ["Ca", "4b", 0, 0.5, 0.1581], ["Sb", "2a", 0, 0, 0.8026], ["As", "2a", 0, 0, 0.5286], ["O", "2a", 0, 0, 0.1462]], "relaxed_in": "r²SCAN", "starting_structure": "a calculated one, made by putting other elements into a structure from the Materials Project or the Crystallography Open Database and relaxing it with the learned potential PET-OMat"}, "ground_state": {"method": "r²SCAN", "program": "dft", "energy_above_hull_meV_per_atom": 1, "magnetic_order": "none"}, "notes_on_the_results": {"notes": ["The electrons' response keeps r²SCAN's own gap, which is about 1.5 eV on its k-mesh, though a mesh can miss the band edges. The cell is clamped, as above its acoustic resonances, so the part that a piezoelectric strain adds is left out.", "The product n³r is largest for about the same light and field as r.", "The ratio of n³r to the clamped permittivity along the field is largest for about the same light and field as r."]}, "run_times": {"this_property": ["r²SCAN DFPT Raman tensors and χ⁽²⁾ with their ground state (7 atoms, 5×5×5 k-mesh, 13×13×13 k-mesh for the density and further k-points of its own for the field's response): 5.6 min on 16 vCPUs (Intel Xeon).", "r²SCAN DFPT Γ-point phonons, permittivity and Born charges with their ground state (7 atoms, 100 k-points, 600-point k-mesh for the density and further k-points of its own for the field's response): 48 s on 16 vCPUs (AMD EPYC).", "Together these used 1.7 vCPU-hours."]}}